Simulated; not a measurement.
{"formula": "MgTiCu4", "space_group": "P4/mmm", "property": "altermagnetism and spin splitting", "method": {"name": "r²SCAN", "program": "dft", "known_error": "Its classing of a given order agreed with a second analysis for all 137 antiferromagnets in our tests, so it is as sure as the calculated order and structure."}, "notes": ["The remaining notes are on the crystal's structure and ground state.", "r²SCAN can give a metal moments that are too large, or that the real one lacks, and can choose the wrong order."], "caution": "The crystal's structure or ground state is in some doubt; see the notes after the results.", "values": {"is_altermagnet": false, "largest_spin_moment_within_a_sphere_μB": 0.39}, "structure": {"cell": {"a": 3.091, "c": 8.484}, "sites": [["Mg", "1a", 0, 0, 0], ["Ti", "1d", 0.5, 0.5, 0.5], ["Cu", "2g", 0, 0, 0.3314], ["Cu", "2h", 0.5, 0.5, 0.1846]], "relaxed_in": "r²SCAN", "starting_structure": "a calculated one from the Alexandria database"}, "ground_state": {"method": "r²SCAN", "program": "dft", "energy_above_hull_meV_per_atom": 72, "magnetic_order": "antiferromagnetic", "kind_of_order_is_decided_in_this_method": false}, "notes_on_the_results": {"notes": ["In the calculated order, spins are parallel out to 6.91 Å, and opposed in all of the Ti–Ti pairs at 8.48 Å and in none at 8.74 Å. The real crystal's pattern can be another.", "It isn't an altermagnet, since a translation takes one spin's atoms to the other's, which makes the two spins' bands the same at every k-point. None of the orders that were searched is one.", "The remaining notes are on the crystal's structure and ground state.", "The magnetic order is undecided, since the lowest states are too close to rank with confidence."]}}